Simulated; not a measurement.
{"material": "amorphous Ge₀.₇Hf₀.₃O₁.₇₁N₀.₁₉ on InP", "family": "amorphous insulators on silicon, germanium and other cubic channels", "design": {"channel": "InP", "host": "Ge", "guest": "Hf", "share": 0.3, "nitrogen": 0.1}, "what": "band alignment of amorphous Ge₀.₇Hf₀.₃O₁.₇₁N₀.₁₉ and InP(001), as the mean of 10 stacks", "method": "A stack is periodic, with two abrupt interfaces on InP(001), and has no native oxide, interlayer, hydrogen or fixed charge. Both of the channel's faces end in In. The insulator has just enough extra anions to take the electrons of the faces' cut bonds. The insulator was melted and quenched between the faces by the learned potential PET-MAD, with every mass set to 25 u, under restraints that keep the channel whole, its back bonds free of anions, the anions apart and the film unpolarised. Then r²SCAN relaxed it for up to about eight steps at one k-point, with the channel's inner planes held, and lined up the two sides by the potentials at their atoms. The insulator's edges are medians over 6 cells of the glass alone, which PET-MAD quenched and r²SCAN relaxed. They are from PBE0 with 1/ε∞ of exact exchange, in one snapshot of PET-MAD's zero-point and 300 K vibrations. The channel's edges are HSE06's at r²SCAN's lattice, with the valence edge raised as spin–orbit coupling raises r²SCAN's. The code is our DFT code, but for the channel's lattice and spin–orbit shift and the glass's ε∞, which are VASP's. The optical permittivity is from r²SCAN in VASP.", "check_against_measurements": {"summary": "This method failed its check, against internal photoemission from one group on 12 channels and photoemission from seven groups on silicon. Between channels, a change in the insulator's conduction edge over the channel's valence edge was 0.68 eV off (root mean square), where 0.5 was allowed and predicting no change gives 0.70. A change of insulator was 0.69 eV off for electrons, against 0.64, and 0.87 for holes, against 0.92. Without silica, both were about twice as far off as predicting no change. Against internal photoemission, the conduction edges of insulators other than silica lay 0.5 eV too low on silicon, on average, and 0.5 eV too high on germanium. Barriers for holes were 0.7 eV too high on average, and Al₂O₃'s and HfO₂'s on silicon 0.9 to 2.3 eV too high. Nine of the alloy channels weren't compared, SiGe among them. The channel's gap, which the barrier for electrons subtracts, is unchecked, as are the density, the permittivity and the bonds.", "properties": {}}, "caveats": ["The potential feels no long-range field, and it sets where the ions near the interface end up, and so the interface's dipole. Melting eight pairs again in r²SCAN moved their mean barriers by up to 0.7 eV, and the standard errors leave that out.", "A stack has a gap if r²SCAN gives it over 0.3 eV at its one k-point. The others are averaged in, and the mean is unsound if they are the majority.", "By our own rule, a cell is partly crystallised if its cations' strongest Bragg peak is over half a perfect crystal's. Glassy ones have 0.15 to 0.4 of it, and some lie between.", "The hybrid's gaps of these glasses can miss those of real films by about 2 eV either way. Silica's is 9.9 eV against a measured 8.9 (Afanas'ev and Stesmans, 2000)."], "percent_of_stacks_with_a_gap": 60.0, "channel_gap_ev": 1.329, "values": {"electron_barrier_ev": 1.763, "hole_barrier_ev": 2.338, "insulator_gap_ev": 5.43, "density_g_cm3": 5.287, "optical_permittivity": 3.266}, "standard_errors_of_sampling": {"electron_barrier_ev": 0.143, "hole_barrier_ev": 0.159, "insulator_gap_ev": 0.136, "density_g_cm3": 0.088, "optical_permittivity": 0.057}, "standard_deviation_between_stacks_ev": 0.422, "with_the_glass_edges_from": {"r2scan": {"electron_barrier_ev": 1.054, "hole_barrier_ev": 0.952}, "hse06": {"electron_barrier_ev": 1.43, "hole_barrier_ev": 1.684}, "dielectric_dependent_pbe0_at_rest": {"electron_barrier_ev": 1.994, "hole_barrier_ev": 2.391}}, "partly_crystallised_but_counted_with_the_rest": {"stacks": "0 of 10", "cells_of_the_glass": "0 of 6"}, "definitions": "The barrier for holes is the channel's valence edge less the insulator's, and that for electrons is the insulator's conduction edge less the channel's. By our own rule, the glass's valence edge passes over one filled level for every 20 anions, which in oxides usually puts it 0.2 to 0.7 eV under the highest, and with nitrogen can put it further. Its conduction edge passes over up to as many empty levels that are spread over fewer than ten atoms.", "run_times": ["r²SCAN and HSE06 on the channel's crystal in our DFT code (8 atoms): 28 s on 16 vCPUs (AMD EPYC).", "melt, quench and vibrations of the glass with PET-MAD, 6 runs (116 atoms): 2,108 to 3,482 s each on 4 vCPUs (AMD EPYC).", "r²SCAN relaxation of the glass in our DFT code, 6 runs (116 atoms): 373 to 1,327 s each on 16 vCPUs (AMD EPYC, Intel Xeon).", "levels of the glass in our DFT code, once with HSE06 and twice with dielectric-dependent PBE0, 6 runs (116 atoms): 605 to 1,160 s each on 16 vCPUs (AMD EPYC, Intel Xeon).", "melt and quench of the insulator on the channel with PET-MAD, 10 runs (253 atoms): 965 to 2,109 s each on 16 vCPUs (AMD EPYC).", "r²SCAN relaxation of the stack in our DFT code, 10 runs (253 atoms): 334 to 861 s each on 16 vCPUs (AMD EPYC, Intel Xeon)."]}